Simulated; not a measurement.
{"formula": "LuBi2O4Br", "space_group": "P4/mmm", "property": "electric field gradients and quadrupole couplings", "method": {"name": "r²SCAN", "program": "dft", "known_error": "In our tests on 74 crystals, 83 quadrupole couplings of various elements lay typically 10% from the measured ones, and within 25% four times in five, though small ones can be far off."}, "notes": ["The gradients are for atoms at rest. Vzz is the tensor's principal value of largest size. A coupling is the size of eQVzz/h, for the isotope's tabulated quadrupole moment Q (Stone, IAEA, INDC(NDS)-0833, 2021, and for Bi arXiv:2503.19488). The gradients are calculated with harder PAW data than usual, which can change the gradients at elements other than Bi by about a tenth.", "Spin–orbit coupling is left out, which can move the gradients at and beside Lu and Bi. In our tests it moved some heavy elements' by next to nothing, and Bi's in Bi₂Se₃ by over half.", "The remaining notes are on the crystal's structure and ground state.", "The gap in r²SCAN is typically 20 to 30% too narrow, by our tests.", "With spin–orbit coupling a gap in r²SCAN is usually too narrow, so it needn't be nearer the real one than the gap without."], "caution": "Some of these results are doubtful; see the notes after them.", "structure": {"cell": {"a": 3.848, "c": 9.24}, "sites": [["Lu", "1a", 0, 0, 0], ["Bi", "2h", 0.5, 0.5, 0.2662], ["O", "4i", 0, 0.5, 0.1453], ["Br", "1b", 0, 0, 0.5]], "relaxed_in": "r²SCAN", "starting_structure": "a measured one from the Crystallography Open Database"}, "values": {"sites": {"Lu": {"Vzz_1e21_V_per_m2": -2.62, "asymmetry": 0.0, "isotope": "175Lu", "quadrupole_coupling_size_MHz": 221, "highest_NQR_line_MHz": 47.3}, "Bi": {"Vzz_1e21_V_per_m2": -24.9, "asymmetry": 0.0, "Vzz_axis": "along c", "isotope": "209Bi", "quadrupole_coupling_size_MHz": 254, "highest_NQR_line_MHz": 42.3}, "O": {"Vzz_1e21_V_per_m2": 5.87, "asymmetry": 0.93, "isotope": "17O", "quadrupole_coupling_size_MHz": 3.63, "highest_NQR_line_MHz": 0.973}, "Br": {"Vzz_1e21_V_per_m2": 5.22, "asymmetry": 0.0, "isotope": "79Br", "quadrupole_coupling_size_MHz": 39.0, "highest_NQR_line_MHz": 19.5}}}, "ground_state": {"method": "r²SCAN", "program": "dft", "energy_above_hull_meV_per_atom": 0, "magnetic_order": "none"}, "notes_on_the_results": {"notes": ["By Löwdin's projections, Bi's p orbital along the axis of Vzz holds 0.68 electrons, and the two across it 0.54 each on average. These counts move charge from anions to cations, so they compare only between sites with like neighbours, and to about 0.03 electron. In our tests an imbalance of under 0.2 electron followed the gradient poorly.", "Where the asymmetry is near 1, Vzz's sign and axis say little."]}, "run_times": {"this_property": ["r²SCAN single point with electric field gradients (8 atoms, 294 k-points, 800 eV cutoff): 16 s on 4 vCPUs (AMD EPYC).", "r²SCAN single point (8 atoms, 294 k-points): 13 s on 4 vCPUs (AMD EPYC).", "Together these used 1.9 vCPU-minutes."]}}